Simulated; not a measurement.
{"material": "amorphous SiO₂/largely crystalline HfO₂ with an oxide layer of 50% Sm and 50% Ti", "family": "dipole layers between amorphous silica and largely crystalline hafnia", "design": {"dopant": "Ti", "codopant": "Sm", "share": 50}, "added_cations_1e14_per_cm2": {"Sm": 3.63, "Ti": 3.63}, "method": "Learned potentials made this structure. NEP89 quenched the two films, and PET-MAD relaxed them, and then, with every mass set to 25 u, melted the middle of the stack at 5000 K, held it at 3200 K for 4.5 ps, cooled it to 1400 K in 9 ps and then to 100 K, and relaxed it. r²SCAN in our DFT code at 500 eV (PAW, Γ point, dipole correction) then relaxed it for up to 12 steps, towards 0.12 eV/Å. Atoms tagged 0 stayed where the potentials put them, and those tagged 2 moved as one body. The undoped stacks' and crystalline oxides' values were calculated beforehand in our DFT code, with the same PAW files. A threshold shift is the vacuum step of a blank, which is the same stack with a layer of HfO₂, less this stack's. The learned potential is poor for open 4f shells, so it melted Y in place of Sm, and only the DFT relaxation tells the two apart. There Sm is trivalent, with its 4f electrons held in the core, so their levels are left out of the gap.", "check_against_measurements": "This method missed its check: for six elements, differences between mean shifts were 0.32 V off, where 0.25 was allowed and predicting no change gives 0.44. That supports a large change's direction, and not its size. The other quantities are unchecked. No measured shift was compared for Sm. Measured with Ti alone, in other stacks: about +0.25 V for 1 nm of its oxide (Maeng et al., Applied Physics Letters 96, 082905, 2010).", "limits": "There is no silicon channel, gate metal or fixed charge, and the layer was put at the interface by hand. The potentials have no explicit long-range electrostatics. PET-MAD's energies favour large dipoles more than r²SCAN's do, so it probably exaggerates differences between layers. The slab's free faces can set its gap. The melt's height is fixed by an assumed volume for each oxide, which the added thickness mostly repeats.", "note": "This is one small glass. Its step scatters from glass to glass by 0.6 to 1.2 V, depending on the layer, so only the mean of many is a prediction. A state's shares are as our DFT code divides it among the atoms, and another division would give other shares.", "caution": "Some of these results are doubtful; see the notes after them.", "zero_of_the_shifts": "The blank only adds HfO₂ to HfO₂, which should shift nothing, yet its vacuum step lies 0.26 ± 0.05 V from that of the stack with no layer, for an unknown cause. So the zero of these shifts is unsure by about that much, and those from the blank were mostly more negative than the measured ones. This layer's mean shift is negative from the blank and positive from the stack with no layer, so the calculation doesn't show which way it moves a threshold.", "threshold_shift_of_all_cells_V": {"mean": -0.202, "standard_error": 0.065, "cells": 126, "mean_from_the_stack_with_no_layer": 0.062}, "r2SCAN": {"vacuum_step_hafnia_less_silica_eV": -0.347, "slab_gap_eV": 2.758, "highest_filled_state_shares": {"Si": 0.0, "O": 0.96, "Hf": 0.04, "Ti": 0.0, "Sm": 0.0}, "lowest_empty_state_shares": {"Si": 0.0, "O": 0.21, "Hf": 0.03, "Ti": 0.74, "Sm": 0.01}, "threshold_shift_V": -1.127, "largest_force_left_eV_per_angstrom": 0.614, "dopants": {"Sm": {"effective_coordination_number": 5.77, "oxygen_bond_angstrom": 2.348, "share_of_its_oxygens_on_Si": 0.17, "share_of_its_oxygens_on_Hf": 0.74}, "Ti": {"effective_coordination_number": 4.07, "oxygen_bond_angstrom": 1.856, "share_of_its_oxygens_on_Si": 0.39, "share_of_its_oxygens_on_Hf": 0.39}}, "Si_O_Si_bridges": 44, "oxygens_on_one_Si": 9, "O_O_bonds": 0}, "structure_from_the_learned_potentials": {"cell_angstrom": [10.5, 10.5, 29.0], "elements": "Si Si O O O O O Si O O Si O O O Si O O O Si O O Si Si O O O O Si O O O O Si O Si O Si O Si O O O O O Si O Si Si Si O O Si Si O O O O O O Si O O O O O Si O Si Si O Si O O O O Hf O Hf Hf Hf O O O O O O Hf Hf Hf O O O Hf Hf Hf O O O O O Hf O O O O Hf Hf O O Hf O Hf O O O Hf Hf O O O Hf Hf O O Hf O Hf Hf O Hf O Hf O O O O O O O O O O O O O O O Ti O O O O O O O O Ti Sm Ti Sm O O O Sm Sm Ti", "tags": "0001110101000000110010010001101100011110110111111000000001011011000101102221221221121121121221121121222211112222121212121211112221221111111122221111111111111111111111", "positions_angstrom": [[7.484, 8.54, 6.23], [7.099, 0.85, 6.219], [1.597, 6.34, 5.888], [5.133, 0.496, 12.15], [4.558, 4.703, 12.17], [8.373, 8.097, 10.988], [4.735, 9.194, 8.897], [1.808, 7.761, 11.132], [6.748, 2.186, 5.352], [9.941, 10.06, 11.998], [2.865, 2.581, 6.355], [6.34, 3.605, 7.463], [8.898, 7.745, 6.277], [1.711, 3.65, 5.918], [1.023, 4.974, 6.529], [5.766, 0.5, 7.118], [1.628, 6.216, 10.309], [0.048, 3.817, 14.072], [5.43, 6.338, 5.994], [4.28, 2.982, 5.715], [6.234, 2.724, 11.272], [6.027, 9.98, 8.369], [9.657, 0.68, 8.049], [9.496, 8.665, 19.744], [5.428, 6.012, 7.609], [2.886, 7.628, 7.845], [1.308, 4.886, 8.131], [2.998, 5.206, 11.382], [10.029, 4.598, 9.712], [9.919, 5.189, 6.338], [6.359, 0.441, 9.708], [6.573, 0.074, 14.34], [6.574, 5.019, 8.246], [10.076, 2.051, 8.843], [5.82, 3.424, 5.922], [1.608, 2.687, 10.098], [5.494, 1.326, 10.807], [5.013, 5.426, 16.095], [0.243, 4.237, 12.568], [6.456, 7.503, 5.564], [4.091, 1.805, 10.157], [10.133, 3.029, 11.606], [7.07, 8.876, 7.778], [3.041, 6.808, 11.949], [6.048, 4.336, 11.328], [6.249, 4.879, 9.806], [0.565, 9.846, 13.183], [5.102, 10.474, 13.692], [9.569, 9.153, 10.642], [3.097, 2.569, 7.954], [2.08, 8.963, 5.759], [1.762, 10.338, 6.589], [2.645, 7.499, 6.24], [8.332, 1.097, 7.239], [2.472, 10.2, 8.033], [7.482, 9.965, 5.418], [10.321, 6.966, 8.288], [2.748, 8.756, 10.286], [4.007, 6.961, 5.551], [0.517, 5.779, 9.191], [4.023, 0.619, 14.743], [2.395, 1.121, 5.834], [9.426, 10.07, 9.278], [3.46, 4.415, 10.005], [0.201, 0.15, 6.918], [9.241, 6.435, 7.167], [7.943, 5.784, 7.858], [0.039, 3.044, 10.031], [3.154, 8.936, 8.767], [0.344, 8.185, 10.54], [3.079, 2.886, 9.523], [5.884, 4.93, 5.266], [5.625, 4.036, 21.718], [5.627, 7.537, 21.711], [8.152, 0.543, 21.912], [8.101, 5.096, 18.613], [8.15, 7.541, 21.909], [4.368, 0.536, 23.295], [5.792, 0.653, 19.38], [9.618, 4.039, 23.307], [2.898, 7.533, 21.902], [9.798, 5.908, 19.194], [1.715, 5.882, 20.096], [0.378, 0.549, 21.713], [4.209, 2.093, 19.43], [0.353, 6.486, 15.59], [4.37, 4.034, 23.3], [6.486, 2.528, 16.406], [2.115, 1.552, 15.324], [5.658, 2.288, 23.675], [6.438, 8.148, 15.806], [0.374, 4.036, 21.724], [9.618, 7.54, 23.296], [4.333, 4.46, 14.378], [8.216, 9.007, 18.454], [3.219, 2.282, 23.729], [1.441, 7.692, 17.721], [1.615, 2.432, 19.966], [0.41, 9.291, 23.658], [5.704, 0.893, 17.272], [1.787, 9.287, 22.19], [0.376, 7.535, 21.713], [2.902, 0.539, 21.904], [3.22, 9.284, 23.716], [7.127, 5.183, 12.153], [0.666, 7.644, 19.611], [5.218, 3.761, 19.697], [10.015, 5.677, 12.244], [8.469, 5.794, 23.728], [9.622, 0.54, 23.298], [5.629, 0.546, 21.716], [1.783, 2.286, 22.203], [8.142, 7.287, 13.667], [5.658, 9.287, 23.662], [6.373, 3.807, 17.998], [7.034, 5.789, 22.2], [2.3, 0.6, 19.144], [8.15, 4.04, 21.921], [6.75, 5.609, 20.101], [3.22, 5.789, 23.726], [0.752, 4.218, 19.452], [7.037, 9.291, 22.199], [4.132, 10.02, 18.954], [8.005, 5.465, 16.641], [5.492, 7.249, 19.546], [5.826, 3.243, 14.718], [4.367, 7.534, 23.29], [1.782, 5.784, 22.203], [8.471, 9.29, 23.727], [9.601, 1.587, 17.758], [0.409, 5.791, 23.674], [7.034, 2.29, 22.205], [6.566, 9.179, 19.855], [7.15, 7.13, 18.3], [4.308, 5.56, 19.183], [0.434, 0.382, 18.449], [4.714, 7.608, 17.672], [1.449, 4.565, 17.626], [9.464, 3.434, 18.604], [1.808, 9.267, 20.088], [8.471, 2.289, 23.734], [5.658, 5.788, 23.667], [0.41, 2.286, 23.677], [2.899, 4.035, 21.918], [2.377, 8.6, 15.392], [4.586, 8.873, 13.662], [6.723, 2.352, 20.128], [0.522, 8.104, 16.076], [7.984, 0.48, 18.406], [1.885, 4.425, 12.271], [0.471, 2.167, 16.329], [9.245, 8.715, 16.729], [3.266, 6.234, 14.563], [2.943, 3.328, 15.06], [10.335, 9.196, 14.478], [1.632, 8.62, 12.655], [8.4, 6.554, 12.143], [10.18, 4.334, 16.019], [6.353, 6.608, 16.581], [3.027, 6.074, 17.262], [8.391, 2.414, 16.259], [2.662, 0.676, 17.078], [1.351, 0.643, 13.682], [8.098, 9.111, 14.731], [4.278, 9.743, 16.699], [3.097, 7.868, 13.865]]}, "structure_after_r2SCAN": {"cell_angstrom": [10.5, 10.5, 29.0], "elements": "Si Si O O O O O Si O O Si O O O Si O O O Si O O Si Si O O O O Si O O O O Si O Si O Si O Si O O O O O Si O Si Si Si O O Si Si O O O O O O Si O O O O O Si O Si Si O Si O O O O Hf O Hf Hf Hf O O O O O O Hf Hf Hf O O O Hf Hf Hf O O O O O Hf O O O O Hf Hf O O Hf O Hf O O O Hf Hf O O O Hf Hf O O Hf O Hf Hf O Hf O Hf O O O O O O O O O O O O O O O Ti O O O O O O O O Ti Sm Ti Sm O O O Sm Sm Ti", "tags": "0001110101000000110010010001101100011110110111111000000001011011000101102221221221121121121221121121222211112222121212121211112221221111111122221111111111111111111111", "positions_angstrom": [[7.484, 8.54, 6.23], [7.099, 0.85, 6.219], [1.597, 6.34, 5.888], [5.146, 0.406, 12.057], [4.641, 4.614, 12.071], [8.513, 7.964, 11.023], [4.735, 9.194, 8.897], [1.84, 7.733, 11.061], [6.748, 2.186, 5.352], [9.96, 9.98, 12.002], [2.865, 2.581, 6.355], [6.34, 3.605, 7.463], [8.898, 7.745, 6.277], [1.711, 3.65, 5.918], [1.023, 4.974, 6.529], [5.766, 0.5, 7.118], [1.565, 6.203, 10.328], [0.44, 3.44, 14.042], [5.43, 6.338, 5.994], [4.28, 2.982, 5.715], [6.331, 2.665, 11.246], [6.027, 9.98, 8.369], [9.657, 0.68, 8.049], [9.365, 8.123, 19.492], [5.428, 6.012, 7.609], [2.886, 7.628, 7.845], [1.308, 4.886, 8.131], [3.104, 5.156, 11.346], [10.023, 4.584, 9.729], [9.919, 5.189, 6.338], [6.393, 0.436, 9.68], [6.39, 0.133, 14.367], [6.574, 5.019, 8.246], [10.076, 2.051, 8.843], [5.82, 3.424, 5.922], [1.63, 2.687, 10.076], [5.53, 1.311, 10.773], [5.297, 5.261, 15.724], [0.389, 4.086, 12.603], [6.456, 7.503, 5.564], [4.132, 1.844, 10.158], [10.183, 2.969, 11.602], [7.07, 8.876, 7.778], [3.15, 6.757, 11.823], [6.151, 4.278, 11.31], [6.302, 4.854, 9.806], [0.627, 9.744, 13.15], [4.984, 10.431, 13.598], [9.61, 9.115, 10.616], [3.097, 2.569, 7.954], [2.08, 8.963, 5.759], [1.762, 10.338, 6.589], [2.645, 7.499, 6.24], [8.332, 1.097, 7.239], [2.472, 10.2, 8.033], [7.482, 9.965, 5.418], [10.321, 6.966, 8.288], [2.831, 8.741, 10.299], [4.007, 6.961, 5.551], [0.496, 5.766, 9.187], [3.918, 0.638, 14.564], [2.395, 1.121, 5.834], [9.392, 10.069, 9.275], [3.478, 4.442, 9.917], [0.201, 0.15, 6.918], [9.241, 6.435, 7.167], [7.943, 5.784, 7.858], [0.058, 3.031, 10.029], [3.154, 8.936, 8.767], [0.448, 8.279, 10.39], [3.101, 2.898, 9.51], [5.884, 4.93, 5.266], [5.494, 3.52, 21.471], [5.497, 7.02, 21.464], [8.022, 0.026, 21.665], [7.963, 4.594, 18.327], [8.019, 7.025, 21.662], [4.238, 0.02, 23.048], [5.708, 0.163, 19.217], [9.488, 3.522, 23.06], [2.768, 7.017, 21.655], [9.691, 5.387, 18.937], [1.589, 5.376, 19.882], [0.247, 0.033, 21.467], [4.119, 1.627, 19.247], [0.508, 6.207, 15.345], [4.239, 3.518, 23.054], [6.504, 1.805, 15.982], [2.072, 1.524, 15.281], [5.528, 1.772, 23.428], [6.653, 8.227, 16.041], [0.243, 3.52, 21.477], [9.488, 7.023, 23.049], [4.495, 4.207, 14.25], [8.083, 8.558, 18.231], [3.088, 1.766, 23.483], [1.448, 7.278, 17.53], [1.431, 1.913, 19.694], [0.279, 8.775, 23.411], [5.629, 0.476, 17.151], [1.656, 8.771, 21.944], [0.246, 7.019, 21.466], [2.772, 0.023, 21.658], [3.089, 8.768, 23.469], [7.203, 5.114, 12.178], [0.548, 7.142, 19.378], [5.193, 3.246, 19.386], [10.064, 5.509, 12.473], [8.338, 5.278, 23.482], [9.491, 0.024, 23.052], [5.498, 0.03, 21.469], [1.652, 1.77, 21.957], [8.107, 7.268, 13.727], [5.527, 8.771, 23.416], [6.416, 3.211, 17.63], [6.904, 5.273, 21.954], [2.187, 0.122, 18.924], [8.019, 3.523, 21.674], [6.638, 5.054, 19.842], [3.089, 5.273, 23.48], [0.597, 3.743, 19.25], [6.906, 8.775, 21.952], [4.004, 9.565, 18.754], [8.033, 5.151, 16.384], [5.396, 6.721, 19.297], [5.927, 2.934, 14.45], [4.236, 7.018, 23.044], [1.651, 5.267, 21.956], [8.34, 8.774, 23.48], [9.55, 1.06, 17.562], [0.278, 5.275, 23.428], [6.904, 1.774, 21.959], [6.431, 8.66, 19.628], [7.116, 6.612, 18.132], [4.253, 5.043, 18.858], [0.395, -0.204, 18.079], [4.738, 7.174, 17.418], [1.36, 4.174, 17.47], [9.337, 2.98, 18.248], [1.673, 8.766, 19.858], [8.34, 1.773, 23.488], [5.527, 5.272, 23.42], [0.28, 1.77, 23.431], [2.768, 3.519, 21.671], [2.388, 8.338, 15.238], [4.611, 8.8, 13.66], [6.651, 1.869, 19.885], [0.558, 7.816, 15.957], [7.927, 0.009, 18.37], [1.998, 4.358, 12.219], [0.395, 1.909, 16.238], [9.314, 8.309, 16.597], [3.396, 6.037, 14.368], [3.13, 3.309, 15.294], [10.432, 9.067, 14.438], [1.64, 8.473, 12.598], [8.484, 6.478, 12.258], [10.187, 4.154, 15.93], [6.512, 6.456, 16.336], [3.005, 5.596, 16.894], [8.346, 1.098, 15.883], [2.614, 0.441, 16.887], [1.403, 0.549, 13.601], [8.184, 9.285, 14.753], [4.227, 9.345, 16.499], [3.15, 7.67, 13.74]]}, "notes_on_the_results": {"known_limit": "Where our DFT code holds a lanthanide's 4f shell in the core, it uses pslibrary's PAW files with an added f projector. That projector was set by agreement with VASP, so a repeat in VASP isn't wholly independent. "}, "run_times": ["melt and quench of 2 cells with the learned potential PET-MAD, 64 runs (166 atoms): 2,433 to 7,972 s each on 4 vCPUs (AMD EPYC, Intel Xeon).", "r²SCAN relaxation in our DFT code, 128 runs (166 atoms): 126 to 1,040 s each on 16 vCPUs (AMD EPYC, Intel Xeon).", "HSE06 single point in our DFT code, 4 runs (166 atoms): 474 to 921 s each on 16 vCPUs (AMD EPYC)."]}